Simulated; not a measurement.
{"material": "amorphous SiO₂/largely crystalline HfO₂ with an oxide layer of Bi, at 3.6×10¹⁴ cations/cm²", "family": "thinner and thicker dipole layers between amorphous silica and largely crystalline hafnia", "design": {"dopant": "Bi", "codopant": null, "share": 50, "cations": 4}, "added_cations_1e14_per_cm2": {"Bi": 3.63}, "method": "Learned potentials made this structure. NEP89 quenched the two films, and PET-MAD relaxed them, and then, with every mass set to 25 u, melted the middle of the stack at 5000 K, held it at 3200 K for 4.5 ps, cooled it to 1400 K in 9 ps and then to 100 K, and relaxed it. r²SCAN at 500 eV (PAW, Γ point, dipole correction) then relaxed it for up to 12 steps, towards 0.12 eV/Å. Atoms tagged 0 stayed where the potentials put them, and those tagged 2 moved as one body. The undoped stacks' and crystalline oxides' values were calculated beforehand in the DFT code, with the same PAW files. A threshold shift is the vacuum step of a blank, which is the same stack with a layer of HfO₂, less this stack's. The blank's layer has as many cations as this one. What HSE06 adds to the blank is taken from a blank with eight. No cell was tested for whether bonds still join the silica to the hafnia.", "check_against_measurements": "At this dose the method failed its check. With La, Al and Y, mean shifts from the blank were 0.165 V off, where predicting no shift gives 0.166, though the three came out in the measured order. From the stack with no layer, which wasn't the check's zero, they were 0.05 V off. The measured values were interpolated or scaled from other doses, and the other elements and quantities are unchecked at this one. No measured shift was compared for Bi.", "limits": "There is no silicon channel, gate metal or fixed charge, and the layer was put at the interface by hand. The potentials have no explicit long-range electrostatics. PET-MAD's energies favour large dipoles more than r²SCAN's do, so it probably exaggerates differences between layers. The slab's free faces can set its gap. The melt's height is fixed by an assumed volume for each oxide, which the added thickness mostly repeats.", "note": "This is one small glass. Its step scatters from glass to glass by 0.6 to 1.2 V, depending on the layer, so only the mean of many is a prediction. A state's shares are as the DFT code divides it among the atoms, and another division would give other shares.", "zero_of_the_shifts": "The blank only adds HfO₂ to HfO₂, which should shift nothing, yet its vacuum step lies 0.21 ± 0.05 V from that of the stack with no layer, for an unknown cause. So the zero of these shifts is unsure by about that much, and those from the blank were mostly more negative than the measured ones.", "threshold_shift_of_all_cells_V": {"mean": -0.483, "standard_error": 0.069, "cells": 128, "mean_from_the_stack_with_no_layer": -0.269}, "r2SCAN": {"vacuum_step_hafnia_less_silica_eV": -1.272, "slab_gap_eV": 3.803, "highest_filled_state_shares": {"O": 0.79, "Si": 0.02, "Hf": 0.01, "Bi": 0.17}, "lowest_empty_state_shares": {"O": 0.41, "Si": 0.0, "Hf": 0.52, "Bi": 0.07}, "threshold_shift_V": 0.613, "largest_force_left_eV_per_angstrom": 0.09, "dopants": {"Bi": {"effective_coordination_number": 3.77, "oxygen_bond_angstrom": 2.2, "share_of_its_oxygens_on_Si": 0.38, "share_of_its_oxygens_on_Hf": 0.69}}, "Si_O_Si_bridges": 44, "oxygens_on_one_Si": 8, "O_O_bonds": 0}, "structure_from_the_learned_potentials": {"cell_angstrom": [10.5, 10.5, 28.0], "elements": "O O Si O O Si O O O O Si Si O Si O O Si Si Si O Si O O O Si Si O O O O Si Si O O O O Si O O O O O Si O Si Si O Si O O O O Si O O O O O O O O Si O Si Si Si O O Si O O O O O Hf O O O O O O Hf Hf Hf Hf O Hf Hf O O O O O O O Hf O Hf O O O O O O Hf O Hf Hf O O Hf O Hf O O O O O Hf Hf Hf O O Hf O O O Hf O O O Hf Hf O O Hf O O O O Hf Hf O O Bi O Bi Bi O O O Bi O O", "tags": "1001110011011110011100101001010001101000000101000011000101100111111101012112212121111221111122222121122112221122212211111111222211122122121122221111111111", "positions_angstrom": [[9.781, 5.941, 10.581], [4.109, 6.675, 7.337], [1.584, 4.051, 7.861], [9.195, 9.144, 12.172], [7.218, 5.148, 11.137], [0.478, 4.787, 10.788], [2.352, 7.379, 5.584], [8.678, 5.124, 7.478], [3.502, 2.161, 10.041], [8.213, 3.664, 9.39], [1.629, 8.667, 6.305], [8.403, 6.196, 11.454], [1.465, 8.386, 12.534], [1.75, 8.971, 9.46], [6.585, 9.864, 12.076], [1.655, 8.47, 7.931], [7.398, 9.168, 8.394], [2.963, 8.08, 11.938], [7.841, 9.11, 11.298], [3.889, 4.001, 11.976], [3.836, 0.393, 6.162], [2.869, 3.189, 7.393], [3.625, 6.704, 12.512], [0.127, 3.354, 7.696], [2.947, 5.205, 12.59], [7.943, 5.652, 6.114], [7.91, 9.407, 5.294], [0.38, 9.151, 10.315], [6.96, 10.434, 7.473], [2.773, 8.019, 10.307], [5.672, 6.67, 7.757], [6.789, 10.482, 5.853], [5.194, 10.15, 5.612], [2.272, 10.493, 9.507], [3.986, 9.329, 12.273], [5.534, 3.272, 6.519], [0.299, 9.399, 11.938], [0.074, 8.82, 5.817], [6.182, 8.06, 8.453], [6.534, 6.389, 6.426], [7.602, 4.289, 5.241], [2.514, 9.981, 5.91], [3.943, 3.288, 6.163], [4.892, 10.418, 10.048], [9.007, 8.393, 6.019], [5.07, 10.363, 11.654], [3.984, 0.674, 7.768], [2.973, 6.073, 6.331], [8.116, 2.613, 7.144], [3.692, 1.853, 5.408], [9.409, 5.668, 15.805], [1.396, 4.422, 9.468], [9.042, 3.619, 7.992], [3.614, 4.779, 5.509], [7.008, 1.477, 5.208], [1.593, 5.472, 11.757], [8.846, 6.849, 5.467], [10.276, 3.629, 11.659], [8.731, 6.178, 13.043], [8.65, 8.45, 7.618], [5.913, 5.393, 8.725], [3.673, 0.724, 9.315], [4.89, 1.443, 12.136], [6.849, 3.973, 15.324], [4.523, 2.757, 11.158], [6.782, 4.4, 9.786], [7.589, 7.548, 11.07], [5.798, 3.221, 10.288], [7.038, 2.917, 5.978], [7.865, 9.757, 9.819], [1.665, 5.462, 7.082], [2.524, 4.792, 14.088], [0.576, 6.0, 22.785], [6.852, 5.872, 18.732], [2.741, 4.254, 18.63], [8.217, 7.741, 20.777], [5.496, 0.746, 20.972], [5.596, 2.925, 15.34], [8.261, 2.489, 22.731], [4.15, 9.466, 19.099], [0.571, 2.5, 22.791], [5.436, 9.493, 17.263], [2.772, 7.778, 18.648], [0.141, 9.47, 17.368], [5.364, 6.099, 17.399], [0.569, 9.502, 22.792], [6.969, 4.24, 22.358], [7.975, 7.78, 18.659], [9.382, 9.459, 19.154], [4.2, 0.8, 17.167], [5.699, 9.475, 15.285], [6.392, 5.57, 15.401], [8.217, 4.238, 20.773], [8.261, 9.486, 22.737], [5.496, 4.246, 20.968], [1.719, 7.751, 22.363], [0.246, 0.748, 20.975], [2.876, 0.84, 18.704], [2.966, 7.757, 20.776], [4.188, 2.526, 19.162], [9.52, 0.61, 17.105], [8.216, 0.737, 20.779], [5.496, 7.749, 20.97], [9.349, 2.557, 19.122], [5.486, 2.437, 17.455], [0.244, 7.75, 20.976], [4.381, 2.496, 21.258], [6.967, 7.741, 22.361], [6.76, 0.842, 16.92], [6.907, 9.533, 18.716], [1.717, 0.75, 22.366], [8.266, 5.985, 22.732], [9.632, 2.495, 21.26], [6.694, 7.69, 17.016], [5.82, 2.494, 22.785], [3.012, 9.502, 22.736], [7.316, 3.75, 16.896], [1.657, 9.708, 18.663], [8.08, 4.089, 18.747], [10.398, 0.649, 14.595], [0.235, 6.105, 17.361], [0.526, 0.28, 12.733], [1.027, 10.058, 15.673], [8.185, 0.782, 18.566], [2.967, 4.248, 20.772], [3.017, 6.001, 22.727], [3.014, 2.504, 22.734], [9.634, 5.994, 21.259], [0.483, 2.547, 14.848], [1.852, 2.454, 18.223], [4.141, 6.063, 19.099], [9.63, 9.497, 21.263], [6.966, 0.741, 22.363], [6.82, 2.441, 18.968], [5.823, 5.994, 22.782], [4.384, 5.997, 21.254], [9.398, 5.853, 18.948], [0.246, 4.245, 20.974], [1.362, 7.704, 17.133], [1.563, 4.643, 16.791], [1.722, 4.248, 22.361], [4.38, 9.498, 21.261], [5.819, 9.494, 22.789], [2.967, 0.755, 20.779], [2.422, 3.223, 15.478], [4.324, 4.271, 17.24], [6.683, 0.65, 14.603], [9.923, 4.356, 13.761], [7.961, 3.54, 14.244], [8.606, 10.365, 14.608], [4.174, 7.746, 17.157], [8.015, 7.155, 15.136], [1.63, 5.962, 18.947], [9.31, 7.877, 17.114]]}, "structure_after_r2SCAN": {"cell_angstrom": [10.5, 10.5, 28.0], "elements": "O O Si O O Si O O O O Si Si O Si O O Si Si Si O Si O O O Si Si O O O O Si Si O O O O Si O O O O O Si O Si Si O Si O O O O Si O O O O O O O O Si O Si Si Si O O Si O O O O O Hf O O O O O O Hf Hf Hf Hf O Hf Hf O O O O O O O Hf O Hf O O O O O O Hf O Hf Hf O O Hf O Hf O O O O O Hf Hf Hf O O Hf O O O Hf O O O Hf Hf O O Hf O O O O Hf Hf O O Bi O Bi Bi O O O Bi O O", "tags": "1001110011011110011100101001010001101000000101000011000101100111111101012112212121111221111122222121122112221122212211111111222211122122121122221111111111", "positions_angstrom": [[9.893, 5.872, 10.54], [4.109, 6.675, 7.337], [1.584, 4.051, 7.861], [9.243, 9.374, 12.186], [7.297, 5.197, 11.127], [0.606, 4.759, 10.775], [2.352, 7.379, 5.584], [8.678, 5.124, 7.478], [3.564, 2.175, 10.033], [8.252, 3.674, 9.4], [1.629, 8.667, 6.305], [8.558, 6.159, 11.468], [1.48, 8.394, 12.532], [1.758, 9.006, 9.454], [6.618, 9.849, 12.065], [1.655, 8.47, 7.931], [7.398, 9.168, 8.394], [2.994, 8.151, 11.931], [7.912, 9.146, 11.305], [4.014, 4.058, 11.9], [3.836, 0.393, 6.162], [2.869, 3.189, 7.393], [3.725, 6.789, 12.449], [0.127, 3.354, 7.696], [3.119, 5.272, 12.534], [7.943, 5.652, 6.114], [7.91, 9.407, 5.294], [0.402, 9.188, 10.331], [6.96, 10.434, 7.473], [2.8, 8.08, 10.302], [5.672, 6.67, 7.757], [6.789, 10.482, 5.853], [5.194, 10.15, 5.612], [2.278, 10.529, 9.498], [3.985, 9.412, 12.3], [5.534, 3.272, 6.519], [0.368, 9.497, 11.949], [0.074, 8.82, 5.817], [6.182, 8.06, 8.453], [6.534, 6.389, 6.426], [7.602, 4.289, 5.241], [2.514, 9.981, 5.91], [3.943, 3.288, 6.163], [4.908, 10.419, 10.063], [9.007, 8.393, 6.019], [5.113, 10.394, 11.672], [3.984, 0.674, 7.768], [2.973, 6.073, 6.331], [8.116, 2.613, 7.144], [3.692, 1.853, 5.408], [10.126, 5.744, 15.8], [1.495, 4.4, 9.459], [9.042, 3.619, 7.992], [3.614, 4.779, 5.509], [7.008, 1.477, 5.208], [1.711, 5.469, 11.759], [8.846, 6.849, 5.467], [10.476, 3.577, 11.66], [9.003, 6.09, 13.026], [8.65, 8.45, 7.618], [5.913, 5.393, 8.725], [3.698, 0.728, 9.321], [4.97, 1.484, 12.129], [7.521, 4.017, 15.327], [4.606, 2.77, 11.124], [6.83, 4.434, 9.789], [7.814, 7.564, 11.146], [5.884, 3.222, 10.27], [7.038, 2.917, 5.978], [7.872, 9.751, 9.811], [1.665, 5.462, 7.082], [2.821, 4.867, 14.061], [1.43, 6.065, 22.758], [7.685, 5.95, 18.732], [3.546, 4.315, 18.606], [9.07, 7.806, 20.749], [6.349, 0.811, 20.944], [6.284, 2.959, 15.355], [9.114, 2.555, 22.704], [4.988, 9.526, 19.077], [1.424, 2.565, 22.763], [6.234, 9.557, 17.269], [3.598, 7.827, 18.624], [0.977, 9.507, 17.323], [6.186, 6.143, 17.404], [1.422, 9.568, 22.764], [7.822, 4.306, 22.331], [8.814, 7.85, 18.636], [10.231, 9.543, 19.112], [4.998, 0.849, 17.159], [6.347, 9.537, 15.283], [7.099, 5.621, 15.371], [9.07, 4.304, 20.746], [9.114, 9.552, 22.71], [6.349, 4.311, 20.941], [2.572, 7.816, 22.335], [1.099, 0.813, 20.947], [3.694, 0.904, 18.691], [3.82, 7.822, 20.748], [4.999, 2.59, 19.145], [10.337, 0.678, 17.022], [9.07, 0.803, 20.751], [6.349, 7.814, 20.943], [10.178, 2.628, 19.071], [6.267, 2.493, 17.455], [1.097, 7.816, 20.948], [5.234, 2.562, 21.23], [7.82, 7.807, 22.334], [7.542, 0.91, 16.901], [7.75, 9.598, 18.684], [2.57, 0.816, 22.338], [9.119, 6.05, 22.704], [10.485, 2.56, 21.233], [7.517, 7.746, 16.993], [6.673, 2.559, 22.758], [3.865, 9.567, 22.709], [8.008, 3.855, 16.901], [2.497, 9.772, 18.602], [8.896, 4.151, 18.729], [10.929, 0.694, 14.714], [1.024, 6.181, 17.32], [0.75, 0.342, 12.744], [1.706, 10.046, 15.543], [9.01, 0.853, 18.514], [3.821, 4.314, 20.745], [3.87, 6.066, 22.699], [3.868, 2.569, 22.707], [10.487, 6.06, 21.232], [1.066, 2.608, 14.838], [2.671, 2.502, 18.17], [4.969, 6.123, 19.093], [10.483, 9.563, 21.236], [7.819, 0.806, 22.336], [7.648, 2.509, 18.952], [6.677, 6.06, 22.755], [5.237, 6.063, 21.227], [10.234, 5.925, 18.928], [1.099, 4.311, 20.947], [2.184, 7.761, 17.107], [2.29, 4.67, 16.797], [2.575, 4.314, 22.333], [5.233, 9.563, 21.234], [6.672, 9.559, 22.762], [3.82, 0.82, 20.752], [3.001, 3.267, 15.423], [5.102, 4.348, 17.239], [7.319, 0.676, 14.546], [10.468, 4.392, 13.723], [8.624, 3.466, 14.297], [9.182, 10.304, 14.74], [4.996, 7.782, 17.152], [8.72, 7.221, 15.102], [2.453, 6.035, 18.906], [10.137, 7.943, 17.09]]}, "run_times": ["melt and quench of 2 cells with the learned potential PET-MAD, 64 runs (154 atoms): 1,754 to 5,091 s each on 4 vCPUs (AMD EPYC, Intel Xeon).", "r²SCAN relaxation, 128 runs (154 atoms): 95 to 1,143 s each on 16 vCPUs (AMD EPYC, Intel Xeon).", "HSE06 single point, 4 runs (154 atoms): 344 to 1,081 s each on 16 vCPUs (AMD EPYC, Intel Xeon)."]}